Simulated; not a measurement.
{"formula": "C9H3FMn2O6", "space_group": "C2/c", "property": "magnetocrystalline anisotropy and orbital moments", "method": {"name": "r²SCAN with spin–orbit coupling, in the projected form, by second variation, without the spins' canting", "program": "dft", "known_error": "On insulators with first-row d³ or high-spin d⁵ ions in our tests, it missed the measured anisotropy by up to 0.35 meV per magnetic atom. On eight of those in the DFT code, second variation missed by up to 0.13 meV, which was half of that crystal's measured value, and gave the wrong sign for one with a tiny anisotropy. r²SCAN has no unique form for spins that can tilt. On 60 random magnets with small cells, in the DFT code but with older PAW data and coarser k-meshes, the spin–orbit part in its multicollinear form, which we trust less, differed from the projected form's by a median of 21%, and had the other sign for 6."}, "notes": ["These values belong to the calculated collinear order, which may well not be the real one, and another order would have others.", "In the calculated order, spins are opposed in all of the Mn–Mn pairs at 3.36 Å and in none at 3.63 Å. The real crystal's pattern can be another.", "The anisotropy is for 0 K, and includes the dipolar energy.", "The remaining notes are on the crystal's structure and ground state.", "Without a U, the gap in r²SCAN+rVV10 of a compound with moments on an open d shell can be several times too narrow.", "r²SCAN+rVV10 can choose the wrong magnetic order, or give one to a crystal that really has none."], "caution": "Some of these results are doubtful; see the notes after them.", "structure": {"cell": {"a": 10.499, "b": 19.202, "c": 5.183, "beta": 114.97}, "sites": [["Mn", "8f", 0.154, 0.0556, 0.1281], ["H", "4e", 0, 0.5399, 0.25], ["H", "8f", 0.1546, 0.2665, 0.1829], ["C", "4e", 0, 0.5964, 0.25], ["C", "4e", 0, 0.7408, 0.25], ["C", "4e", 0, 0.8186, 0.25], ["C", "8f", 0.0875, 0.2952, 0.9944], ["C", "8f", 0.0911, 0.3676, 0.9902], ["C", "8f", 0.1927, 0.4084, 0.2344], ["O", "8f", 0.0767, 0.1513, 0.979], ["O", "8f", 0.2199, 0.3916, 0.4837], ["O", "8f", 0.2519, 0.0392, 0.8357], ["F", "4e", 0, 0.0131, 0.25]], "relaxed_in": "r²SCAN+rVV10", "starting_structure": "a measured one from the Crystallography Open Database"}, "values": {"anisotropy_constant_MJ_per_m3": 0.012, "anisotropy_energy_meV_per_magnetic_atom": 0.0086, "easy_axis": "b", "hard_axis": "[−0.13 0 1]", "direction_is_clear_of_the_known_error": false}, "ground_state": {"method": "r²SCAN+rVV10", "program": "dft", "energy_above_hull_meV_per_atom": 166, "magnetic_order": "antiferromagnetic"}, "notes_on_the_results": {"notes": ["Spin–orbit coupling is added to the collinear state by second variation. In r²SCAN the spin moments within atomic spheres are Mn ±4.10 μB. Without spin–orbit coupling, and on a rough k-mesh, the gap is about 2.1 eV.", "The easiest direction comes out as b. Spins along [0.80 0 1] cost 0.0086 meV per magnetic atom more, and along [−0.13 0 1], the hardest, 0.0530. The barrier between the first two is K = 0.0117 MJ/m³. K is less than semilocal functionals usually miss by in an insulator, so which direction is easier isn't settled.", "In meV per magnetic atom, the energy along [0.80 0 1] less that along b is made of +0.0165 from spin–orbit coupling in second variation and −0.0078 from the dipolar fields between the atoms (without a sample's shape). Half the change in each element's spin–orbit energy is Mn +0.0166, H +0.0000, C +0.0003, O −0.0014, F +0.0015. That splits what two elements cause together equally between them, and would add up to the first part if second order were exact.", "Orbital moments projected on orthogonalised (Löwdin) atomic orbitals are all under 0.002 μB.", "The dipolar part is summed over the spin density of the run without spin–orbit coupling. It leaves out each atom's field on itself, taking an atom to be all the points that lie nearest to it. With touching spheres as the atoms, it would be −0.0200 meV per magnetic atom, in place of −0.0078.", "In its projected form, r²SCAN sees the spin density only along the direction that is being tested, so a tilt of the spins away from that direction has no exchange field. Symmetry lets the spins cant when they lie along some of these directions. The projected form leaves out the energy of that canting, which can exceed the whole anisotropy, and reverse its sign. Second variation in the multicollinear form, which includes canting but can also give an ion a false anisotropy, above all one of spin ½, would make the whole energy along [0.80 0 1] less that along b +0.0264 meV per magnetic atom, in place of +0.0086.", "The finest k-mesh has 160 points, with a smearing of 0.05 eV. The directions are compared by their free energies at that smearing. The PAW data and the cutoff, of 627 eV, are the defaults of the DFT code."]}, "run_times": {"this_property": ["r²SCAN single point (42 atoms, 20 k-points, spin-polarised): 44 s on 8 vCPUs (Intel Xeon).", "NumPy and SciPy, dipolar sum over the spin density: 57 s on 8 vCPUs (Intel Xeon).", "r²SCAN single point with force-theorem magnetic anisotropy, continued from the converged state, 3 runs (42 atoms, 20 k-points, spin-polarised): from 2.1 min to 7.3 min (160-point k-mesh for the non-self-consistent bands) on 8 vCPUs (Intel Xeon), summing to 16 min.", "Together these used 2.4 vCPU-hours."]}}